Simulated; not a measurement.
{"formula": "Sr2MnTeO6", "space_group": "I4/m", "property": "magnetic ground state among collinear orders", "method": {"name": "r²SCAN+U (U = 1.7 eV on Mn)", "program": "dft", "known_error": "On oxides and halides with a U in our tests, it told rightly whether a magnet has a net moment or is an antiferromagnet in 158 of 184, missed measured ordered moments by 0.3 μB on average, and gave an order to 10 of 11 that really have none. Its competing phases and elements may have used one too. Put on one zero, their energies agreed within 0.13 meV per atom in nine of ten, but about one magnetic run in fifty ended in another state."}, "notes": ["The moments are spins alone, and a site's is that within a sphere whose radius is about 0.4 of its atom's shortest bond.", "The values with spin–orbit coupling rest on a further run, with no atom moved and the spins started along c. All the others leave it out.", "In our tests on oxides of divalent Mn or Ni, the gap in r²SCAN with a U was mostly too narrow, by up to 1.8 eV."], "caution": "Some of these results are doubtful; see the notes after them.", "structure": {"cell": {"a": 5.651, "c": 8.146}, "sites": [["Sr", "4d", 0, 0.5, 0.25], ["Mn", "2a", 0, 0, 0], ["Te", "2b", 0, 0, 0.5], ["O", "4e", 0, 0, 0.2627], ["O", "8h", 0.2168, 0.3093, 0]], "relaxed_in": "r²SCAN+U (U = 1.7 eV on Mn)", "starting_structure": "a calculated one from the Open Quantum Materials Database"}, "values": {"magnetic_order": "antiferromagnetic", "kind_of_order_is_decided_in_this_method": true, "net_moment_μB_per_formula_unit": 0.0, "site_moments_μB": {"Mn": [4.18, -4.18]}, "with_spin_orbit": {"sizes_of_spin_moments_μB": {"Mn": 4.18}}, "without_it_on_the_same_k_points": {"sizes_of_spin_moments_μB": {"Mn": 4.18}}, "list_of_orders": [{"order": "the ground state's order (spins opposed in none of the Mn–Mn pairs at 5.65 Å and all at 5.71 Å)", "energy_meV_per_magnetic_atom": -32}, {"order": "spins opposed in all of the Mn–Mn pairs at 5.65 Å and half at 5.71 Å", "energy_meV_per_magnetic_atom": -30}, {"order": "spins opposed in half of the Mn–Mn pairs at 5.65 Å and half at 5.71 Å", "energy_meV_per_magnetic_atom": -22}, {"order": "parallel spins", "energy_meV_per_magnetic_atom": 0}]}, "ground_state": {"method": "r²SCAN+U", "program": "dft", "energy_above_hull_meV_per_atom": 0}, "notes_on_the_results": {"notes": ["By their coarse meshes of k-points, the list's energies can be several meV off.", "Spins are parallel out to 5.65 Å, and opposed in all of the Mn–Mn pairs at 5.71 Å and in none at 7.99 Å. The spins form alternating (001) layers, 4.1 Å apart.", "This is the lowest state found from four collinear starts. The list's distances and energies, per Mn, are from rougher runs with fewer k-points, on the structure relaxed from parallel spins. With the two compared states relaxed and with the full k-points, this state lies 33 meV per Mn below parallel spins."]}}